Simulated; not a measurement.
{"defect": "a vacancy of Al", "place": "1.4 Å into the Al₀.₂₅Ga₀.₇₅N from interface 2, the N face, (000-1), of Al₀.₂₅Ga₀.₇₅N under SiO₂", "stack": "SiO₂ on the polar faces of Al₀.₂₅Ga₀.₇₅N", "series": ["the Al vacancy in a stack of SiO₂ on the polar faces of Al₀.₂₅Ga₀.₇₅N, by its depth at interface 2, the N face, (000-1), of Al₀.₂₅Ga₀.₇₅N under SiO₂"], "model": "The clean cell has 266 atoms and is 11.5 × 11.5 Å in the plane. It repeats 12 Å of Al₀.₂₅Ga₀.₇₅N and 13 Å of amorphous SiO₂, with no vacuum. In the plane the Al₀.₂₅Ga₀.₇₅N has r²SCAN's lattice constant of GaN (a = 3.184 Å). About a quarter of each plane's cations are Al, at random, but its band edges are an ordered alloy's. The film is one small, fully bonded network of about 2.3 g/cm³, which stands in for the glass. Interface 1 has nine Ga–O and three Al–O bonds to the film. Interface 2 has seven N–Si and four N–Ga bonds to the film, with four Ga atoms in the film beside it. Both faces' bonding was chosen by counting electrons, to fill every bond and to offset the crystal's polarisation. The cell has one threefold Al atom and three threefold O atoms. The cell began with the bonds of a model of SiO₂ on the polar faces of GaN. That is one of 48 networks that were annealed by switching bonds under a model of springs, with six H atoms on chosen sorts of site. The learned potential PET-MAD relaxed the lowest, and r²SCAN chose among eight for a low energy, a clean gap, a small field in the channel and a usual density. The cell was aged until 47 anneals and pushes with PET-MAD proposed nothing that r²SCAN put 0.01 eV lower. r²SCAN then relaxed its atoms and its period. A real interface has many local structures, and this is only one.", "method": "Plane-wave PAW DFT in our DFT code, with waves that fade out about a cutoff of 510 eV and end at 561, the one k-point (¼, ¼, ¼) and 0.01 eV of Gaussian smearing. The meta-GGA r²SCAN and the screened hybrid HSE06 each relaxed all the atoms, at a fixed lattice. The learned potential PET-MAD, which knows no charge, relaxed 84 starts near this site and proposed 32 forms. Rough neutral single points, and then the relaxed states' orbitals, suggested which charges could be stable with the Fermi level between about -0.9 and 5.3 eV on HSE06's scale below. No charge past ±4 was tried, nor past ±2 in a cell that differs from the clean one only by an O atom or an added H. r²SCAN relaxed the likeliest forms, and some that were built by rule, with the charge +4, +3, +2, +1, 0, −1, −2 or −3. In each charge that it held, it also relaxed any new form among the lowest two that another learned potential found from those forms and 32 or more distortions. That search had two rounds, whose starts and forms are counted together, repeats included. The second had more and other distortions, and handed up to twice as many forms to r²SCAN. HSE06 relaxed the lowest of them and further starts, with the charge +4, +3, +2, +1, 0, −1, −2 or −3. Each charge's lowest state was then solved again, in every functional, with a free spin and a search for lower electronic states. A charge counts only if it stays at the defect. Its periodic images are removed by this study's own solution of Komsa and Pasquarello's model, with a Gaussian charge and a fitted dipole between layers of calculated permittivity, lined up at the far atoms. As a check, HSE06 relaxed each state again in a cell of twice the area, without that search. A layer's band edges are calculated apart, in the same functional on a k-mesh, and lined up by the potential at its inner atoms. They are the bulk material's, and lack a thin layer's confinement, though a monolayer's are those of the lone sheet. A crystal's have r²SCAN's shift from spin–orbit coupling, which nothing else has, and a glass's lie in the tails of its bands. No energy has vibrations or temperature.", "known_errors": "Against 10 measured levels of dangling bonds at Si and SiC under SiO₂, HSE06 was 0.58 eV off on average (28% of the gap). That failed our check, as it did no better between like cases than predicting no change. On Si its +1/0 levels were on average 0.31 eV too low (28%), and its 0/−1 levels 0.13 eV too high (12%). On SiC those of a C adatom over a second-layer C, which may not be the measured centre, were 2.01 eV too high (62%). On the hollow site, which was tried afterwards, its +1/0 level was 0.43 eV too low (13%), and its 0/−1 level 0.92 eV too high (28%). Against 46 measured levels of main-group defects in bulk crystals, placed in the middle of such stacks' channels, HSE06 gave a value for 43, and was 0.13 eV off on average (7% of the gap). That missed our marks, but beat predicting no change between like cases. Against 24 measured levels of transition metals placed likewise, HSE06 was 0.18 eV off on average (13% of the gap). That passed our check. Against 9 measured levels in insulators, which are less surely assigned, HSE06 gave a value for 7, and was 0.54 eV off on average (8% of the insulator's calculated gap), mostly too low. That missed our marks, but beat predicting no change between like cases. Against 36 measured valence offsets at insulators, HSE06 was 0.73 eV off on average (36% of their size), mostly too low. That missed our marks, but beat predicting no change between like cases. HSE06's isotropic hyperfine couplings were a median of 22% from 9 measured ones. That missed our marks, but beat predicting no change between like cases. This stack's HSE06 barrier for holes from Al₀.₂₅Ga₀.₇₅N into amorphous SiO₂, at its (0001) face, is 2.27 eV (70%) under one laboratory's measurement. A 4×4 k-mesh moved r²SCAN's formation energies of seven defects by up to 0.03 eV (about 1%) in a stack on Si that is 12 Å wide, and a Si vacancy's by 0.18 eV (about 5%) in one of 11 Å. The search for forms had one round unless the method says two, and it can miss a lower one, above all in a glass. After one round, a harder search put some charge over 0.1 eV lower in r²SCAN in 18 of 70 random defects, by 0.55 eV on average (19% of those formation energies) and up to 1.3. After two, a third round did so in 8 of 50 others, by 0.47 eV on average (23% of those formation energies) and up to 1.0. A state with fewer than two unpaired electrons had our DFT code's light search for lower electronic states, and its standard one lowered none of 180 such states. In 139 defects, VASP's r²SCAN levels on the same structures differed by 0.02 eV on average (0.8% of the first layer's HSE06 gap).", "notes": ["In HSE06's charge +4, +3, +1 and 0 a neighbouring N has moved into the vacant site and left its own, which makes another defect. So a level between such a charge and another joins two different defects.", "In HSE06 these atoms have left their sites in the clean stack, by up to 3.0 Å: in charge +4, +3 and 0, O162; in charge +2, N8 and O171; in charge +1, N5 and O162. The energies and levels of such a charge include that rearrangement.", "A cell of twice the area moves HSE06's energy of charge +2 by -0.42 eV, so the values aren't converged to better than that.", "At a level outside the gap of Al₀.₂₅Ga₀.₇₅N, one of the two charges would in time give its carrier to those bands. It stays at the defect here, since this thin cell's gap is wider or its own atoms hold it."], "conventions": "Edges, levels and orbitals count from each functional's own valence edge of Al₀.₂₅Ga₀.₇₅N, where that layer comes nearest to the defect. A formation energy has the Fermi level there, and exchanges atoms with fcc Al. A solid element has its r²SCAN structure, a dense k-mesh, and no spin unless it's Cr, Mn, Fe, Co or Ni. A hybrid's energy for a metal is a doubtful zero, as the program often warned there of an unstable state, and its search lowered Co and Ni by 0.1 to 0.3 eV an atom. Atoms keep their numbers in the clean stack. The near atoms' places count from the defect's centre, with z across the layers. Each is at its periodic image nearest that, so a bond may cross the cell's edge. An IAO charge is an atom's charge in our DFT code's intrinsic atomic orbitals. A distortion includes any shift of whole layers against each other, which so small a cell can exaggerate.", "the_site_in_the_clean_stack_in_HSE06": {"atoms": [{"atom": "Al23", "bonds_angstrom": ["N 1.877", "N 1.900", "N 1.900", "N 1.931"], "bond_angles_degrees": [106.7, 108.1, 109.4, 110.1, 110.9, 111.5], "iao_charge": 1.07}], "distances_between_its_neighbours_angstrom": [3.06, 3.07, 3.11, 3.11, 3.13, 3.15]}, "band_edges_eV": {"HSE06": {"Al₀.₂₅Ga₀.₇₅N": {"valence": 0.0, "conduction": 3.72}, "amorphous SiO₂": {"valence": -0.89, "conduction": 6.58}}, "HISS": {"Al₀.₂₅Ga₀.₇₅N": {"valence": 0.0, "conduction": 4.6}, "amorphous SiO₂": {"valence": -1.1, "conduction": 7.45}}, "TASK": {"Al₀.₂₅Ga₀.₇₅N": {"valence": 0.0, "conduction": 3.68}, "amorphous SiO₂": {"valence": -0.72, "conduction": 7.78}}, "r²SCAN": {"Al₀.₂₅Ga₀.₇₅N": {"valence": 0.0, "conduction": 2.9}, "amorphous SiO₂": {"valence": -0.59, "conduction": 5.77}}, "G₀W₀ from HSE06, in the bulk crystal, on HSE06's scale, with no like correction to the defect's levels": {"known_error": "G₀W₀'s edges aren't shown to be better than the hybrids'. It has no vertex terms or vibrations, its gap of Si is 1.41 eV, or 26% over the 1.12 measured at room temperature, and a start from r²SCAN made seven crystals' gaps 6 to 15% narrower.", "Al₀.₂₅Ga₀.₇₅N": {"valence": -0.83, "conduction": 3.65}}}, "lowest held charges as the Fermi level rises through the gap of Al₀.₂₅Ga₀.₇₅N": {"HSE06": ["+3", "+2", "+1", "0", "−1", "−2", "−3"], "HISS": ["+4", "+3", "+2", "+1", "0", "−1", "−2", "−3"], "TASK": ["+2", "+1", "−1", "−2", "−3"], "r²SCAN": ["+3", "+2", "+1", "−1", "−2", "−3"]}, "charge_transition_levels": [{"charges": "+4/+3", "eV": {"HSE06": -0.29, "HISS": 0.03, "TASK": -0.47}, "against Al₀.₂₅Ga₀.₇₅N": {"under the valence edge": ["HSE06", "TASK"], "in the gap": ["HISS"]}, "in_HSE06": {"both_charges_can_be_the_lowest": true, "mass_weighted_distortion_angstrom_root_u": 1.9, "from the edges of Al₀.₂₅Ga₀.₇₅N, eV": {"over_valence": -0.29, "under_conduction": 4.01}, "from the edges of amorphous SiO₂, eV": {"over_valence": 0.6, "under_conduction": 6.87}, "at the fixed atoms of charge +4": {"vertical_level_eV": 0.55, "relaxation_energy_eV": 0.84}, "eV in a cell of twice the area": -0.17}}, {"charges": "+3/+2", "eV": {"HSE06": 1.15, "HISS": 1.39, "TASK": -0.03, "r²SCAN": 0.4}, "against Al₀.₂₅Ga₀.₇₅N": {"in the gap": ["HSE06", "HISS", "r²SCAN"], "under the valence edge": ["TASK"]}, "in_HSE06": {"both_charges_can_be_the_lowest": true, "mass_weighted_distortion_angstrom_root_u": 27.2, "note": "The two charges differ in their bonds, so the distortion and any relaxation energy include that rebonding, which may have a barrier.", "from the edges of Al₀.₂₅Ga₀.₇₅N, eV": {"over_valence": 1.15, "under_conduction": 2.57}, "from the edges of amorphous SiO₂, eV": {"over_valence": 2.04, "under_conduction": 5.43}, "at the fixed atoms of charge +3": {"vertical_level_eV": 2.33}, "eV in a cell of twice the area": 0.73}}, {"charges": "+2/+1", "eV": {"HSE06": 1.25, "HISS": 1.59, "TASK": 1.02, "r²SCAN": 0.54}, "against Al₀.₂₅Ga₀.₇₅N": {"in the gap": ["HSE06", "HISS", "TASK", "r²SCAN"]}, "in_HSE06": {"both_charges_can_be_the_lowest": true, "mass_weighted_distortion_angstrom_root_u": 28.1, "note": "The two charges differ in their bonds, so the distortion and any relaxation energy include that rebonding, which may have a barrier.", "from the edges of Al₀.₂₅Ga₀.₇₅N, eV": {"over_valence": 1.25, "under_conduction": 2.47}, "from the edges of amorphous SiO₂, eV": {"over_valence": 2.14, "under_conduction": 5.33}, "at the fixed atoms of charge +2": {"vertical_level_eV": 2.77, "relaxation_energy_eV": 1.52}, "at the fixed atoms of charge +1": {"vertical_level_eV": 0.23, "relaxation_energy_eV": 1.02}, "eV in a cell of twice the area": 1.66}}, {"charges": "+1/0", "eV": {"HSE06": 1.87, "HISS": 2.13, "TASK": 1.71, "r²SCAN": 1.46}, "against Al₀.₂₅Ga₀.₇₅N": {"in the gap": ["HSE06", "HISS", "TASK", "r²SCAN"]}, "in_HSE06": {"both_charges_can_be_the_lowest": true, "mass_weighted_distortion_angstrom_root_u": 3.9, "that without the shift of the whole Al₀.₂₅Ga₀.₇₅N against the rest": 3.1, "from the edges of Al₀.₂₅Ga₀.₇₅N, eV": {"over_valence": 1.87, "under_conduction": 1.85}, "from the edges of amorphous SiO₂, eV": {"over_valence": 2.76, "under_conduction": 4.72}, "at the fixed atoms of charge +1": {"vertical_level_eV": 2.93, "relaxation_energy_eV": 1.07}, "at the fixed atoms of charge 0": {"vertical_level_eV": 1.12, "relaxation_energy_eV": 0.75}, "eV in a cell of twice the area": 2.0}}, {"charges": "+1/−1", "eV": {"HSE06": 1.88, "HISS": 2.15, "TASK": 1.14, "r²SCAN": 1.22}, "against Al₀.₂₅Ga₀.₇₅N": {"in the gap": ["HSE06", "HISS", "TASK", "r²SCAN"]}}, {"charges": "0/−1", "eV": {"HSE06": 1.89, "HISS": 2.17, "TASK": 0.57, "r²SCAN": 0.98}, "against Al₀.₂₅Ga₀.₇₅N": {"in the gap": ["HSE06", "HISS", "TASK", "r²SCAN"]}, "in_HSE06": {"both_charges_can_be_the_lowest": true, "mass_weighted_distortion_angstrom_root_u": 16.8, "note": "The two charges differ in their bonds, so the distortion and any relaxation energy include that rebonding, which may have a barrier.", "from the edges of Al₀.₂₅Ga₀.₇₅N, eV": {"over_valence": 1.89, "under_conduction": 1.83}, "from the edges of amorphous SiO₂, eV": {"over_valence": 2.77, "under_conduction": 4.7}, "at the fixed atoms of charge 0": {"vertical_level_eV": 4.33, "relaxation_energy_eV": 2.44}, "at the fixed atoms of charge −1": {"vertical_level_eV": 0.79, "relaxation_energy_eV": 1.1}, "eV in a cell of twice the area": 1.78}}, {"charges": "−1/−2", "eV": {"HSE06": 2.11, "HISS": 2.49, "TASK": 1.69, "r²SCAN": 1.62}, "against Al₀.₂₅Ga₀.₇₅N": {"in the gap": ["HSE06", "HISS", "TASK", "r²SCAN"]}, "in_HSE06": {"both_charges_can_be_the_lowest": true, "from the edges of Al₀.₂₅Ga₀.₇₅N, eV": {"over_valence": 2.11, "under_conduction": 1.61}, "from the edges of amorphous SiO₂, eV": {"over_valence": 3.0, "under_conduction": 4.47}, "at the fixed atoms of charge −1": {"vertical_level_eV": 3.04, "relaxation_energy_eV": 0.93}, "at the fixed atoms of charge −2": {"vertical_level_eV": 1.35, "relaxation_energy_eV": 0.76}, "eV in a cell of twice the area": 2.14}}, {"charges": "−2/−3", "eV": {"HSE06": 2.99, "HISS": 3.47, "TASK": 2.57, "r²SCAN": 2.47}, "against Al₀.₂₅Ga₀.₇₅N": {"in the gap": ["HSE06", "HISS", "TASK", "r²SCAN"]}, "in_HSE06": {"both_charges_can_be_the_lowest": true, "that without the shift of the whole Al₀.₂₅Ga₀.₇₅N against the rest": 3.2, "from the edges of Al₀.₂₅Ga₀.₇₅N, eV": {"over_valence": 2.99, "under_conduction": 0.73}, "from the edges of amorphous SiO₂, eV": {"over_valence": 3.88, "under_conduction": 3.6}, "at the fixed atoms of charge −2": {"vertical_level_eV": 3.95, "relaxation_energy_eV": 0.96}, "at the fixed atoms of charge −3": {"vertical_level_eV": 2.17, "relaxation_energy_eV": 0.82}, "eV in a cell of twice the area": 3.01}}], "U = E(q+1) + E(q−1) − 2E(q), in eV, by q": {"+3": {"HSE06": 1.44, "HISS": 1.36, "TASK": 0.44}, "+2": {"HSE06": 0.1, "HISS": 0.2, "TASK": 1.05, "r²SCAN": 0.14}, "+1": {"HSE06": 0.62, "HISS": 0.54, "TASK": 0.69, "r²SCAN": 0.92}, "0": {"HSE06": 0.02, "HISS": 0.05, "TASK": -1.14, "r²SCAN": -0.48}, "−1": {"HSE06": 0.22, "HISS": 0.32, "TASK": 1.12, "r²SCAN": 0.64}, "−2": {"HSE06": 0.88, "HISS": 0.99, "TASK": 0.88, "r²SCAN": 0.84}}, "charge_states": [{"charge": "+4", "formation_energy_eV": {"HSE06": 4.92, "HISS": 4.11}, "in_HSE06": {"net_spin_moment_mu_B": 1, "atoms": [{"atom": "N8", "bonds_angstrom": {"N5": 1.274, "Si209": 1.84, "Ga20": 2.246}, "bond_angles_degrees": [103.3, 109.8, 127.3], "iao_charge": -0.46, "iao_charge_in_the_clean_stack": -0.94}, {"atom": "N5", "bonds_angstrom": {"N8": 1.274, "N38": 1.32}, "bond_angles_degrees": [123.9], "iao_charge": 0.09, "iao_charge_in_the_clean_stack": -0.97}, {"atom": "N38", "bonds_angstrom": {"N5": 1.32, "Al53": 1.961, "Al56": 2.037, "Al50": 2.121}, "bond_angles_degrees": [99.1, 104.5, 107.1, 111.3, 113.6, 119.4], "iao_charge": -0.58, "iao_charge_in_the_clean_stack": -1.07}, {"atom": "N11", "bonds_angstrom": {"Si206": 1.766, "Ga27": 1.919, "Ga24": 1.939}, "bond_angles_degrees": [114.6, 119.2, 121.9], "iao_charge": -0.67, "iao_charge_in_the_clean_stack": -0.97}, {"atom": "Ga18", "bonds_angstrom": {"N33": 1.887, "N2": 1.893, "N4": 1.903, "O162": 1.923}, "bond_angles_degrees": [96.9, 106.2, 106.8, 114.7, 115.9, 116.0], "iao_charge": 0.96, "iao_charge_in_the_clean_stack": 0.89}, {"atom": "Ga21", "bonds_angstrom": {"N3": 1.95, "N6": 1.973, "N36": 1.982, "O162": 2.003}, "bond_angles_degrees": [97.4, 106.9, 109.9, 112.0, 113.6, 115.9], "iao_charge": 0.94, "iao_charge_in_the_clean_stack": 0.85}, {"atom": "Si209", "bonds_angstrom": {"O170": 1.566, "O246": 1.593, "O162": 1.641, "N8": 1.84}, "bond_angles_degrees": [98.7, 102.3, 102.9, 111.4, 120.6, 121.5], "iao_charge": 1.74, "iao_charge_in_the_clean_stack": 1.7}, {"atom": "Ga26", "bonds_angstrom": {"N41": 1.871, "N10": 1.882, "N13": 1.907}, "bond_angles_degrees": [114.2, 116.1, 119.9], "iao_charge": 0.92, "iao_charge_in_the_clean_stack": 0.85}], "distances_across_the_defect_angstrom": {"N8–N5": 1.27, "N5–N38": 1.32, "N8–N38": 2.29, "N5–N11": 2.7, "N8–N11": 3.08, "N38–N11": 3.57}, "new_bonds_angstrom": {"N5–N8": 1.27, "N5–N38": 1.32, "N8–Si209": 1.84, "Ga18–O162": 1.92, "Ga21–O162": 2.0, "Ga161–O253": 2.09}, "broken_bonds_angstrom": {"N5–Ga18": 3.35, "N5–Ga21": 3.3, "N5–Si209": 2.47, "N8–Ga26": 2.95, "N8–Ga169": 3.67, "Ga161–O162": 3.73}, "largest_move_of_a_host_atom_angstrom": {"within 5 Å": 2.23, "beyond": 0.86}, "hirshfeld_spins": {"N11": 0.69}, "hyperfine_couplings_MHz": [{"atom": "N11", "isotope": "N-14", "isotropic": 30.6, "principal_values": [-8.2, -7.4, 107.5]}, {"atom": "Ga27", "isotope": "Ga-69", "isotropic": -96.6, "principal_values": [-98.8, -97.4, -93.5]}, {"atom": "Si206", "isotope": "Si-29", "isotropic": 33.8, "principal_values": [32.9, 33.6, 34.9]}, {"atom": "N5", "isotope": "N-14", "isotropic": 21.3, "principal_values": [19.0, 19.7, 25.3]}], "localised_orbitals": [{"eV": 0.25, "spin": "down", "filling": 0.0, "share_on_the_near_atoms": 0.8, "largest_shares": {"N11": 0.62}}, {"eV": 1.36, "spin": "up", "filling": 0.0, "share_on_the_near_atoms": 0.85, "largest_shares": {"N5": 0.36, "N8": 0.2, "N38": 0.13, "Ga26": 0.06}}, {"eV": 1.44, "spin": "down", "filling": 0.0, "share_on_the_near_atoms": 0.84, "largest_shares": {"N5": 0.34, "N8": 0.17, "N38": 0.12, "Ga26": 0.07}}], "included_correction_for_periodic_images_eV": 1.86, "near_atoms_angstrom": {"N5": [-0.1, 0.12, 0.6], "N8": [0.37, -0.73, -0.23], "N38": [0.11, 0.06, 1.9], "Si209": [-0.74, -0.54, -1.69], "O162": [-2.19, -0.66, -0.92], "N11": [0.6, 2.28, -0.85], "O246": [-0.86, 0.85, -2.44], "Ga20": [0.8, -2.9, 0.13], "Si206": [0.46, 1.78, -2.54], "O170": [-0.24, -1.67, -2.65], "Al50": [-1.86, -0.39, 2.55], "Al53": [1.41, -1.23, 2.61], "Al56": [0.43, 1.97, 2.53], "Ga18": [-2.35, -2.3, 0.06], "Ga21": [-3.19, 0.93, -0.22], "Ga26": [3.31, -0.57, 0.01], "Ga24": [-0.95, 3.22, -0.16], "Ga27": [2.3, 2.54, 0.0], "N4": [-0.91, -3.41, -0.5], "N33": [-2.2, -2.12, 1.93], "N36": [-3.04, 0.87, 1.76], "N41": [3.05, -0.66, 1.86], "N13": [3.51, 1.13, -0.84], "N6": [-2.71, 2.67, -1.0], "N10": [4.34, -1.94, -0.75], "N2": [-4.07, -2.78, -0.58], "N3": [-4.97, 0.35, -0.76]}}, "change of HSE06's formation energy in a cell of twice the area, eV": -0.12}, {"charge": "+3", "formation_energy_eV": {"HSE06": 4.63, "HISS": 4.14, "r²SCAN": 6.64}, "in_HSE06": {"net_spin_moment_mu_B": 0, "atoms": [{"atom": "N8", "bonds_angstrom": {"N5": 1.269, "Si209": 1.847, "Ga20": 2.205}, "bond_angles_degrees": [102.0, 111.3, 126.4], "iao_charge": -0.45, "iao_charge_in_the_clean_stack": -0.94}, {"atom": "N5", "bonds_angstrom": {"N8": 1.269, "N38": 1.331}, "bond_angles_degrees": [123.9], "iao_charge": 0.1, "iao_charge_in_the_clean_stack": -0.97}, {"atom": "N38", "bonds_angstrom": {"N5": 1.331, "Al53": 1.944, "Al56": 2.041, "Al50": 2.068}, "bond_angles_degrees": [95.0, 105.3, 108.5, 113.4, 113.7, 118.8], "iao_charge": -0.6, "iao_charge_in_the_clean_stack": -1.07}, {"atom": "N11", "bonds_angstrom": {"Si206": 1.694, "Ga27": 1.839, "Ga24": 1.868}, "bond_angles_degrees": [111.9, 117.2, 120.3], "iao_charge": -1.04, "iao_charge_in_the_clean_stack": -0.97}, {"atom": "Ga18", "bonds_angstrom": {"N33": 1.892, "N2": 1.896, "N4": 1.9, "O162": 1.917}, "bond_angles_degrees": [96.3, 106.3, 107.0, 115.4, 115.8, 116.0], "iao_charge": 0.96, "iao_charge_in_the_clean_stack": 0.89}, {"atom": "Ga21", "bonds_angstrom": {"N3": 1.956, "N6": 1.967, "N36": 1.992, "O162": 1.994}, "bond_angles_degrees": [96.6, 107.7, 108.9, 111.8, 113.7, 116.7], "iao_charge": 0.94, "iao_charge_in_the_clean_stack": 0.85}, {"atom": "Si209", "bonds_angstrom": {"O170": 1.574, "O246": 1.587, "O162": 1.648, "N8": 1.847}, "bond_angles_degrees": [98.4, 101.2, 102.9, 111.2, 119.8, 124.0], "iao_charge": 1.74, "iao_charge_in_the_clean_stack": 1.7}, {"atom": "Ga26", "bonds_angstrom": {"N41": 1.879, "N10": 1.89, "N13": 1.9}, "bond_angles_degrees": [113.9, 114.7, 120.0], "iao_charge": 0.93, "iao_charge_in_the_clean_stack": 0.85}], "distances_across_the_defect_angstrom": {"N8–N5": 1.27, "N5–N38": 1.33, "N8–N38": 2.29, "N5–N11": 2.68, "N8–N11": 3.0, "N38–N11": 3.48}, "new_bonds_angstrom": {"N5–N8": 1.27, "N5–N38": 1.33, "N8–Si209": 1.85, "Ga18–O162": 1.92, "Ga21–O162": 1.99, "Ga161–O253": 2.1}, "broken_bonds_angstrom": {"N5–Ga18": 3.22, "N5–Ga21": 3.23, "N5–Si209": 2.45, "N8–Ga26": 2.97, "N8–Ga169": 3.66, "Ga161–O162": 3.7}, "largest_move_of_a_host_atom_angstrom": {"within 5 Å": 2.21, "beyond": 0.91}, "localised_orbitals": [{"eV": -0.71, "spin": "both", "filling": 1.0, "share_on_the_near_atoms": 0.6, "largest_shares": {"N11": 0.46, "O160": 0.08}}, {"eV": 1.99, "spin": "both", "filling": 0.0, "share_on_the_near_atoms": 0.83, "largest_shares": {"N5": 0.34, "N8": 0.19, "N38": 0.11, "Ga26": 0.08}}], "included_correction_for_periodic_images_eV": 1.02, "near_atoms_angstrom": {"N5": [-0.2, 0.03, 0.64], "N8": [0.33, -0.76, -0.2], "Si209": [-0.75, -0.53, -1.68], "N38": [0.09, 0.04, 1.94], "N11": [0.58, 2.17, -0.77], "O162": [-2.21, -0.66, -0.93], "O246": [-0.88, 0.83, -2.48], "Ga20": [0.79, -2.89, 0.13], "Si206": [0.45, 1.79, -2.42], "O170": [-0.24, -1.7, -2.61], "Al50": [-1.84, -0.38, 2.55], "Al53": [1.41, -1.22, 2.61], "Al56": [0.44, 1.97, 2.51], "Ga18": [-2.36, -2.29, 0.07], "Ga24": [-0.87, 3.19, -0.18], "Ga21": [-3.18, 0.93, -0.22], "Ga26": [3.28, -0.55, 0.0], "Ga27": [2.22, 2.54, -0.02], "N4": [-0.92, -3.41, -0.48], "N33": [-2.2, -2.11, 1.95], "N36": [-3.04, 0.88, 1.77], "N41": [3.06, -0.65, 1.87], "N13": [3.53, 1.14, -0.83], "N6": [-2.71, 2.68, -1.0], "N10": [4.33, -1.93, -0.74], "N2": [-4.07, -2.77, -0.57], "N3": [-4.97, 0.36, -0.74]}}, "change of HSE06's formation energy in a cell of twice the area, eV": 0.0, "higher_forms_without_the_electronic_search": {"r²SCAN": [{"eV_higher": 0.34, "net_spin_moment_mu_B": 0, "new_bonds_angstrom": {"N5–N8": 1.24, "N8–N38": 1.41, "Ga18–O162": 1.93, "Ga20–O170": 2.19, "Ga21–O162": 2.12, "Ga161–O253": 2.09}, "broken_bonds_angstrom": {"N5–Ga18": 3.34, "N5–Ga21": 2.69, "N8–Ga20": 2.88, "N8–Ga26": 3.24, "N8–Ga169": 4.44, "Ga161–O162": 3.56}}, {"eV_higher": 0.96, "net_spin_moment_mu_B": 0, "new_bonds_angstrom": {"N5–N8": 1.36, "N8–N38": 1.35}, "broken_bonds_angstrom": {"N8–Ga20": 3.15, "N8–Ga26": 3.6, "N8–Ga169": 4.35}}]}}, {"charge": "+2", "formation_energy_eV": {"HSE06": 5.78, "HISS": 5.53, "r²SCAN": 7.04}, "in_HSE06": {"net_spin_moment_mu_B": 1, "atoms": [{"atom": "N8", "bonds_angstrom": {"N38": 1.172, "Al56": 1.983, "Al53": 2.02}, "bond_angles_degrees": [103.3, 123.9, 127.5], "iao_charge": -0.2, "iao_charge_in_the_clean_stack": -0.94}, {"atom": "N5", "bonds_angstrom": {"Si209": 1.697, "Ga18": 1.87, "Ga21": 1.921}, "bond_angles_degrees": [112.1, 113.5, 114.3], "iao_charge": -0.99, "iao_charge_in_the_clean_stack": -0.97}, {"atom": "N38", "bonds_angstrom": {"N8": 1.172, "Al50": 1.943}, "bond_angles_degrees": [123.3], "iao_charge": -0.05, "iao_charge_in_the_clean_stack": -1.07}, {"atom": "N11", "bonds_angstrom": {"Si206": 1.7, "Ga27": 1.88, "Ga24": 1.883}, "bond_angles_degrees": [105.8, 114.2, 118.2], "iao_charge": -1.02, "iao_charge_in_the_clean_stack": -0.97}, {"atom": "Ga20", "bonds_angstrom": {"O170": 1.882, "N4": 1.889, "N35": 1.903, "N7": 1.916}, "bond_angles_degrees": [104.3, 104.5, 110.9, 111.0, 112.8, 113.5], "iao_charge": 0.96, "iao_charge_in_the_clean_stack": 0.86}, {"atom": "Ga26", "bonds_angstrom": {"N10": 1.919, "O170": 1.92, "N41": 1.946, "N13": 1.954}, "bond_angles_degrees": [105.7, 107.8, 108.9, 110.1, 110.3, 113.7], "iao_charge": 0.94, "iao_charge_in_the_clean_stack": 0.85}, {"atom": "Ga169", "bonds_angstrom": {"O172": 1.792, "O170": 1.865, "O251": 1.939, "O171": 1.997}, "bond_angles_degrees": [84.0, 98.6, 103.6, 103.9, 120.2, 140.9], "iao_charge": 1.24, "iao_charge_in_the_clean_stack": 1.15}, {"atom": "Al53", "bonds_angstrom": {"N68": 1.84, "N35": 1.842, "N41": 1.843, "N8": 2.02}, "bond_angles_degrees": [94.3, 101.3, 110.7, 110.8, 116.7, 120.1], "iao_charge": 1.11, "iao_charge_in_the_clean_stack": 1.08}], "distances_across_the_defect_angstrom": {"N8–N38": 1.17, "N5–N38": 2.67, "N8–N11": 3.21, "N38–N11": 3.37, "N5–N11": 3.42, "N8–N5": 3.64}, "new_bonds_angstrom": {"N8–N38": 1.17, "N8–Al53": 2.02, "N8–Al56": 1.98, "Ga20–O170": 1.88, "Ga26–O170": 1.92, "Ga169–O251": 1.94, "O171–Si209": 1.86}, "broken_bonds_angstrom": {"N8–Ga20": 3.74, "N8–Ga26": 3.5, "N8–Ga169": 4.78, "N38–Al53": 2.56, "N38–Al56": 2.81, "O170–Si209": 3.63}, "largest_move_of_a_host_atom_angstrom": {"within 5 Å": 3.08, "beyond": 1.43}, "hirshfeld_spins": {"N38": 0.52, "N8": 0.27}, "hyperfine_couplings_MHz": [{"atom": "N38", "isotope": "N-14", "isotropic": 24.5, "principal_values": [-9.9, -6.4, 89.9]}, {"atom": "Al56", "isotope": "Al-27", "isotropic": 69.2, "principal_values": [59.5, 59.6, 88.4]}, {"atom": "Al53", "isotope": "Al-27", "isotropic": 44.1, "principal_values": [37.7, 38.2, 56.3]}, {"atom": "N8", "isotope": "N-14", "isotropic": 0.8, "principal_values": [-17.9, -13.5, 33.7]}], "localised_orbitals": [{"eV": -0.59, "spin": "up", "filling": 1.0, "share_on_the_near_atoms": 0.59, "largest_shares": {"N5": 0.27, "N11": 0.19, "O160": 0.06, "O162": 0.06}}, {"eV": -0.51, "spin": "up", "filling": 1.0, "share_on_the_near_atoms": 0.52, "largest_shares": {"N38": 0.28, "N8": 0.2}}, {"eV": -0.41, "spin": "down", "filling": 1.0, "share_on_the_near_atoms": 0.7, "largest_shares": {"N11": 0.37, "N5": 0.23, "O160": 0.08}}, {"eV": -0.41, "spin": "up", "filling": 1.0, "share_on_the_near_atoms": 0.69, "largest_shares": {"N11": 0.35, "N5": 0.24, "O160": 0.07}}, {"eV": 2.19, "spin": "up", "filling": 0.0, "share_on_the_near_atoms": 0.83, "largest_shares": {"N8": 0.39, "N38": 0.38}}, {"eV": 2.51, "spin": "down", "filling": 0.0, "share_on_the_near_atoms": 0.83, "largest_shares": {"N38": 0.38, "N8": 0.38}}, {"eV": 2.62, "spin": "down", "filling": 0.0, "share_on_the_near_atoms": 0.8, "largest_shares": {"N38": 0.49, "N8": 0.24}}], "included_correction_for_periodic_images_eV": 0.4, "near_atoms_angstrom": {"N38": [-0.49, -0.35, 1.53], "N8": [0.47, 0.18, 1.94], "N5": [-1.84, -0.6, -0.76], "N11": [0.47, 1.92, -0.76], "O170": [1.44, -1.4, -0.7], "Si206": [0.28, 1.74, -2.44], "Si209": [-1.66, -0.7, -2.45], "O246": [-0.85, 0.63, -2.91], "Ga169": [1.27, -1.25, -2.55], "Ga21": [-3.03, 0.8, -0.2], "Ga18": [-2.24, -2.23, 0.06], "Ga20": [0.94, -3.04, 0.09], "Ga27": [2.19, 2.33, -0.1], "Ga26": [3.15, -0.75, -0.11], "Ga24": [-0.87, 3.12, -0.21], "Al56": [0.52, 2.07, 2.53], "O251": [1.56, 0.63, -2.89], "Al53": [1.59, -1.36, 2.61], "Al50": [-2.13, -0.54, 2.57], "N4": [-0.83, -3.49, -0.37], "O171": [-0.51, -2.08, -2.94], "N35": [0.94, -2.97, 1.99], "N41": [3.15, -0.74, 1.83], "N13": [3.52, 0.99, -0.91], "O172": [3.0, -1.41, -3.0], "O162": [-3.03, -0.93, -3.2], "N68": [1.35, -1.21, 4.43], "N7": [2.24, -4.29, -0.55], "N10": [4.44, -2.04, -0.72]}}, "change of HSE06's formation energy in a cell of twice the area, eV": -0.42, "higher_forms_without_the_electronic_search": {"HSE06": [{"eV_higher": 0.21, "net_spin_moment_mu_B": 1, "new_bonds_angstrom": {"N5–N8": 1.17, "Ga18–O162": 1.96, "Ga21–O162": 2.03, "Ga161–O253": 2.1}, "broken_bonds_angstrom": {"N5–Ga18": 3.56, "N5–Ga21": 4.09, "N8–Ga169": 3.08, "Ga161–O162": 3.76}}], "r²SCAN": [{"eV_higher": 0.22, "net_spin_moment_mu_B": 1, "new_bonds_angstrom": {"N5–N8": 1.44, "N5–N38": 1.4, "N8–Si209": 1.85, "Ga18–O162": 1.89, "Ga21–O162": 2.0, "Ga161–O253": 2.11}, "broken_bonds_angstrom": {"N5–Ga18": 3.32, "N5–Ga21": 3.27, "N5–Si209": 2.33, "N8–Ga169": 3.53, "Ga161–O162": 3.82}}, {"eV_higher": 0.56, "net_spin_moment_mu_B": 1, "new_bonds_angstrom": {"N5–N8": 1.45, "N8–N38": 1.43}, "broken_bonds_angstrom": {"N8–Ga20": 2.83, "N8–Ga26": 3.55, "N8–Ga169": 4.26}}, {"eV_higher": 1.19, "net_spin_moment_mu_B": 1, "new_bonds_angstrom": {"N5–N8": 1.24}, "broken_bonds_angstrom": {"N5–Ga21": 3.62, "N8–Ga26": 3.41}}]}}, {"charge": "+1", "formation_energy_eV": {"HSE06": 7.03, "HISS": 7.12, "r²SCAN": 7.58}, "in_HSE06": {"net_spin_moment_mu_B": 2, "atoms": [{"atom": "N8", "bonds_angstrom": {"N5": 1.276, "Ga20": 1.99, "Ga26": 1.991, "Ga169": 2.301}, "bond_angles_degrees": [97.9, 103.0, 108.8, 109.9, 116.6, 118.7], "iao_charge": -0.42, "iao_charge_in_the_clean_stack": -0.94}, {"atom": "N5", "bonds_angstrom": {"N8": 1.276, "Si209": 1.782}, "bond_angles_degrees": [124.6], "iao_charge": -0.23, "iao_charge_in_the_clean_stack": -0.97}, {"atom": "N38", "bonds_angstrom": {"Al50": 1.817, "Al53": 1.822, "Al56": 1.828}, "bond_angles_degrees": [113.2, 114.6, 115.5], "iao_charge": -1.09, "iao_charge_in_the_clean_stack": -1.07}, {"atom": "N11", "bonds_angstrom": {"Si206": 1.697, "Ga27": 1.852, "Ga24": 1.876}, "bond_angles_degrees": [113.1, 116.1, 120.5], "iao_charge": -1.0, "iao_charge_in_the_clean_stack": -0.97}, {"atom": "Ga18", "bonds_angstrom": {"N33": 1.886, "N4": 1.903, "N2": 1.913, "O162": 1.951}, "bond_angles_degrees": [95.9, 107.8, 110.3, 112.2, 114.2, 116.4], "iao_charge": 0.96, "iao_charge_in_the_clean_stack": 0.89}, {"atom": "Ga21", "bonds_angstrom": {"N3": 1.945, "N36": 1.958, "N6": 1.969, "O162": 1.97}, "bond_angles_degrees": [96.2, 107.8, 110.7, 112.6, 112.7, 115.1], "iao_charge": 0.93, "iao_charge_in_the_clean_stack": 0.85}, {"atom": "Ga142", "bonds_angstrom": {"N135": 1.913, "N121": 1.913, "N126": 1.914}, "bond_angles_degrees": [111.7, 112.7, 116.7], "iao_charge": 1.0, "iao_charge_in_the_clean_stack": 0.99}, {"atom": "O154", "bonds_angstrom": {"Si178": 1.653, "Al144": 1.852}, "bond_angles_degrees": [130.5], "iao_charge": -0.89, "iao_charge_in_the_clean_stack": -0.86}], "distances_across_the_defect_angstrom": {"N8–N5": 1.28, "N5–N11": 2.7, "N5–N38": 2.83, "N8–N38": 3.45, "N8–N11": 3.58, "N38–N11": 3.6}, "new_bonds_angstrom": {"N5–N8": 1.28, "Ga18–O162": 1.95, "Ga21–O162": 1.97, "Ga161–O253": 2.1}, "broken_bonds_angstrom": {"N5–Ga18": 3.24, "N5–Ga21": 3.93, "Ga142–O154": 2.5, "Ga161–O162": 3.61}, "largest_move_of_a_host_atom_angstrom": {"within 5 Å": 2.24, "beyond": 0.66}, "hirshfeld_spins": {"N5": 0.96, "N8": 0.4}, "hyperfine_couplings_MHz": [{"atom": "Ga20", "isotope": "Ga-69", "isotropic": 114.5, "principal_values": [101.9, 102.4, 139.3]}, {"atom": "N5", "isotope": "N-14", "isotropic": 57.7, "principal_values": [27.0, 68.7, 77.4]}, {"atom": "Si209", "isotope": "Si-29", "isotropic": -18.4, "principal_values": [-27.3, -14.8, -13.2]}, {"atom": "N8", "isotope": "N-14", "isotropic": 3.0, "principal_values": [-8.0, 4.5, 12.5]}], "localised_orbitals": [{"eV": -0.22, "spin": "down", "filling": 1.0, "share_on_the_near_atoms": 0.66, "largest_shares": {"N11": 0.42, "N38": 0.06, "O160": 0.06}}, {"eV": 0.05, "spin": "up", "filling": 1.0, "share_on_the_near_atoms": 0.77, "largest_shares": {"N11": 0.32, "N5": 0.17, "N8": 0.09, "N38": 0.08}}, {"eV": 0.35, "spin": "up", "filling": 1.0, "share_on_the_near_atoms": 0.78, "largest_shares": {"N38": 0.42, "N5": 0.13, "N8": 0.08}}, {"eV": 0.36, "spin": "down", "filling": 1.0, "share_on_the_near_atoms": 0.75, "largest_shares": {"N38": 0.51, "N11": 0.09}}, {"eV": 2.51, "spin": "down", "filling": 0.0, "share_on_the_near_atoms": 0.84, "largest_shares": {"N5": 0.43, "N8": 0.16}}, {"eV": 3.0, "spin": "down", "filling": 0.0, "share_on_the_near_atoms": 0.87, "largest_shares": {"N5": 0.45, "N8": 0.19}}], "included_correction_for_periodic_images_eV": 0.12, "near_atoms_angstrom": {"N5": [0.33, -0.55, -0.67], "N8": [1.32, -1.35, -0.77], "N38": [-0.05, 0.07, 2.07], "Si209": [-0.96, -0.39, -1.88], "N11": [0.52, 2.13, -0.82], "O162": [-2.26, -0.57, -0.91], "O246": [-1.03, 1.03, -2.6], "Al53": [1.23, -1.14, 2.54], "Al56": [0.36, 1.81, 2.47], "Al50": [-1.75, -0.38, 2.51], "Si206": [0.41, 1.84, -2.49], "Ga26": [3.07, -0.69, -0.07], "Ga20": [0.85, -3.07, 0.11], "Ga18": [-2.33, -2.26, 0.07], "Ga27": [2.16, 2.42, -0.03], "Ga24": [-0.91, 3.16, -0.17], "O170": [-0.54, -1.48, -2.94], "Ga21": [-3.26, 0.94, -0.16], "N4": [-0.92, -3.41, -0.5], "N33": [-2.25, -2.14, 1.95], "N36": [-3.1, 0.86, 1.79], "Ga169": [1.2, -2.06, -2.95], "N6": [-2.75, 2.67, -0.96], "N2": [-4.06, -2.78, -0.56], "N3": [-5.02, 0.34, -0.72], "N126": [-2.69, 2.55, 9.47], "Al144": [-1.09, 3.16, 10.31], "Ga142": [-3.92, 3.89, 10.05], "N121": [-3.07, -5.77, 9.57], "N135": [5.75, 3.42, 9.65], "Si178": [-2.8, 3.7, -11.55], "O154": [-2.18, 3.43, 11.78]}}, "change of HSE06's formation energy in a cell of twice the area, eV": -0.01, "higher_forms_without_the_electronic_search": {"r²SCAN": [{"eV_higher": 0.28, "net_spin_moment_mu_B": 0, "new_bonds_angstrom": {"N5–N8": 1.3, "Ga18–O162": 1.93, "Ga21–O162": 1.95, "Ga161–O253": 2.12}, "broken_bonds_angstrom": {"N5–Ga18": 3.46, "N5–Ga21": 4.01, "Ga161–O162": 3.72}}, {"eV_higher": 0.59, "net_spin_moment_mu_B": 2, "new_bonds_angstrom": {"N8–N38": 1.27, "N8–Al53": 1.87, "N8–Al56": 1.87, "Ga20–O170": 1.88, "Ga26–O170": 1.92, "Ga169–O251": 1.94, "O171–Si209": 1.88}, "broken_bonds_angstrom": {"N8–Ga20": 3.71, "N8–Ga26": 3.41, "N8–Ga169": 4.76, "N38–Al53": 2.58, "N38–Al56": 2.67, "O170–Si209": 3.69}}, {"eV_higher": 0.91, "net_spin_moment_mu_B": 0, "new_bonds_angstrom": {"N5–N8": 1.24}, "broken_bonds_angstrom": {"N5–Ga21": 3.6, "N8–Ga26": 3.4}}, {"eV_higher": 1.02, "net_spin_moment_mu_B": 2, "new_bonds_angstrom": {"N5–N8": 1.45, "N8–N38": 1.44}, "broken_bonds_angstrom": {"N8–Ga20": 2.73, "N8–Ga26": 3.34, "N8–Ga169": 4.23}}, {"eV_higher": 1.08, "net_spin_moment_mu_B": 0, "new_bonds_angstrom": {"N5–N8": 1.39, "N8–N38": 1.39, "Ga20–Ga26": 2.64}, "broken_bonds_angstrom": {"N8–Ga20": 2.98, "N8–Ga26": 3.25, "N8–Ga169": 4.23}}, {"eV_higher": 1.34, "net_spin_moment_mu_B": 2}, {"eV_higher": 1.38, "net_spin_moment_mu_B": 4}, {"eV_higher": 2.75, "net_spin_moment_mu_B": 0}, {"eV_higher": 2.86, "net_spin_moment_mu_B": 0, "new_bonds_angstrom": {"N8–O172": 1.62}}]}}, {"charge": "0", "formation_energy_eV": {"HSE06": 8.9, "HISS": 9.25, "r²SCAN": 9.04}, "in_HSE06": {"net_spin_moment_mu_B": 1, "atoms": [{"atom": "N8", "bonds_angstrom": {"N5": 1.376, "Ga20": 1.939, "Ga26": 1.951, "Ga169": 2.02}, "bond_angles_degrees": [103.2, 103.7, 107.2, 107.8, 110.8, 122.5], "iao_charge": -0.52, "iao_charge_in_the_clean_stack": -0.94}, {"atom": "N5", "bonds_angstrom": {"N8": 1.376, "Si209": 1.757}, "bond_angles_degrees": [114.0], "iao_charge": -0.48, "iao_charge_in_the_clean_stack": -0.97}, {"atom": "N38", "bonds_angstrom": {"Al50": 1.791, "Al56": 1.799, "Al53": 1.803}, "bond_angles_degrees": [116.8, 117.2, 118.0], "iao_charge": -1.13, "iao_charge_in_the_clean_stack": -1.07}, {"atom": "N11", "bonds_angstrom": {"Si206": 1.691, "Ga27": 1.837, "Ga24": 1.86}, "bond_angles_degrees": [114.2, 117.6, 121.5], "iao_charge": -1.01, "iao_charge_in_the_clean_stack": -0.97}, {"atom": "Ga18", "bonds_angstrom": {"N33": 1.895, "N4": 1.9, "N2": 1.92, "O162": 1.928}, "bond_angles_degrees": [96.4, 107.6, 110.9, 111.1, 113.4, 117.2], "iao_charge": 0.96, "iao_charge_in_the_clean_stack": 0.89}, {"atom": "Ga21", "bonds_angstrom": {"O162": 1.945, "N3": 1.947, "N36": 1.969, "N6": 1.97}, "bond_angles_degrees": [96.9, 108.9, 109.5, 112.3, 113.5, 114.3], "iao_charge": 0.94, "iao_charge_in_the_clean_stack": 0.85}, {"atom": "Ga137", "bonds_angstrom": {"N124": 1.871, "N132": 1.893, "N121": 1.935}, "bond_angles_degrees": [110.0, 112.6, 122.1], "iao_charge": 0.99, "iao_charge_in_the_clean_stack": 0.98}, {"atom": "O151", "bonds_angstrom": {"Si191": 1.616, "Ga140": 1.877}, "bond_angles_degrees": [135.2], "iao_charge": -0.85, "iao_charge_in_the_clean_stack": -0.82}], "distances_across_the_defect_angstrom": {"N8–N5": 1.38, "N5–N11": 2.76, "N5–N38": 2.93, "N8–N11": 3.72, "N8–N38": 3.76, "N38–N11": 3.76}, "new_bonds_angstrom": {"N5–N8": 1.38, "Ga18–O162": 1.93, "Ga21–O162": 1.94, "Ga161–O253": 2.1}, "broken_bonds_angstrom": {"N5–Ga18": 3.22, "N5–Ga21": 3.9, "Ga137–O151": 2.62, "Ga142–O154": 2.75, "Ga161–O162": 3.58}, "largest_move_of_a_host_atom_angstrom": {"within 5 Å": 2.25, "beyond": 0.62}, "hirshfeld_spins": {"N5": 0.58, "N8": 0.15}, "hyperfine_couplings_MHz": [{"atom": "Ga20", "isotope": "Ga-69", "isotropic": 261.7, "principal_values": [243.8, 245.1, 296.1]}, {"atom": "Ga26", "isotope": "Ga-69", "isotropic": 98.6, "principal_values": [90.7, 91.6, 113.6]}, {"atom": "N5", "isotope": "N-14", "isotropic": 27.6, "principal_values": [-8.2, -7.1, 98.0]}, {"atom": "Si209", "isotope": "Si-29", "isotropic": 25.6, "principal_values": [22.5, 26.7, 27.7]}], "localised_orbitals": [{"eV": 0.7, "spin": "down", "filling": 1.0, "share_on_the_near_atoms": 0.75, "largest_shares": {"N11": 0.32, "N38": 0.23, "N5": 0.06}}, {"eV": 1.03, "spin": "up", "filling": 1.0, "share_on_the_near_atoms": 0.84, "largest_shares": {"N5": 0.31, "N11": 0.3, "N8": 0.12}}, {"eV": 1.28, "spin": "up", "filling": 1.0, "share_on_the_near_atoms": 0.81, "largest_shares": {"N38": 0.42, "N5": 0.21, "N8": 0.08}}, {"eV": 1.46, "spin": "down", "filling": 1.0, "share_on_the_near_atoms": 0.83, "largest_shares": {"N5": 0.3, "N38": 0.29, "N8": 0.09}}, {"eV": 3.93, "spin": "down", "filling": 0.0, "share_on_the_near_atoms": 0.88, "largest_shares": {"N5": 0.52, "N8": 0.12}}], "included_correction_for_periodic_images_eV": -0.01, "near_atoms_angstrom": {"N5": [0.33, -0.55, -0.61], "Si209": [-0.9, -0.42, -1.86], "N8": [1.34, -1.44, -0.91], "N38": [-0.08, 0.09, 2.22], "N11": [0.51, 2.19, -0.85], "O162": [-2.27, -0.57, -0.91], "O246": [-1.04, 1.02, -2.58], "Al53": [1.2, -1.13, 2.53], "Ga26": [2.99, -0.75, -0.13], "Al56": [0.34, 1.82, 2.48], "Si206": [0.39, 1.83, -2.49], "Al50": [-1.78, -0.38, 2.53], "Ga20": [0.86, -3.03, 0.08], "Ga27": [2.15, 2.4, -0.03], "Ga18": [-2.33, -2.24, 0.06], "Ga24": [-0.92, 3.16, -0.17], "O170": [-0.55, -1.47, -2.98], "Ga21": [-3.25, 0.92, -0.16], "N4": [-0.94, -3.41, -0.49], "N33": [-2.27, -2.13, 1.95], "Ga169": [1.22, -2.03, -2.83], "N36": [-3.12, 0.86, 1.8], "N6": [-2.76, 2.66, -0.95], "N2": [-4.07, -2.78, -0.55], "N3": [-5.02, 0.34, -0.72], "N124": [-0.97, -3.45, 9.42], "Ga140": [0.78, -3.07, 10.22], "N132": [-0.54, 4.85, 9.62], "Ga137": [-1.32, -5.21, 9.95], "N121": [-3.12, -5.77, 9.53], "Si191": [-0.56, -3.22, -11.61], "O151": [0.22, -4.04, 11.72]}}, "change of HSE06's formation energy in a cell of twice the area, eV": 0.13, "higher_forms_without_the_electronic_search": {"HSE06": [{"eV_higher": 0.46, "net_spin_moment_mu_B": 3}], "r²SCAN": [{"eV_higher": 0.03, "net_spin_moment_mu_B": 3}, {"eV_higher": 0.07, "net_spin_moment_mu_B": 1}, {"eV_higher": 0.6, "net_spin_moment_mu_B": 1, "new_bonds_angstrom": {"N5–N8": 1.35}, "broken_bonds_angstrom": {"N5–Ga21": 3.44, "N8–Ga26": 3.08}}, {"eV_higher": 0.75, "net_spin_moment_mu_B": 1, "new_bonds_angstrom": {"N5–N8": 1.46, "N8–N38": 1.46, "Ga20–Ga26": 2.61}, "broken_bonds_angstrom": {"N8–Ga20": 2.84, "N8–Ga26": 3.23, "N8–Ga169": 4.05}}, {"eV_higher": 2.07, "net_spin_moment_mu_B": 3, "new_bonds_angstrom": {"N5–N8": 1.35}, "broken_bonds_angstrom": {"N5–Ga21": 3.28, "N8–Ga26": 2.82}}]}}, {"charge": "−1", "formation_energy_eV": {"HSE06": 10.78, "HISS": 11.42, "r²SCAN": 10.03}, "in_HSE06": {"net_spin_moment_mu_B": 2, "atoms": [{"atom": "N8", "bonds_angstrom": {"Ga20": 1.88, "Ga26": 1.91, "Ga169": 1.972}, "bond_angles_degrees": [107.7, 114.2, 123.0], "iao_charge": -0.6, "iao_charge_in_the_clean_stack": -0.94}, {"atom": "N5", "bonds_angstrom": {"Si209": 1.783, "Ga18": 1.916, "Ga21": 1.952}, "bond_angles_degrees": [114.5, 114.6, 120.9], "iao_charge": -0.66, "iao_charge_in_the_clean_stack": -0.97}, {"atom": "N38", "bonds_angstrom": {"Al50": 1.81, "Al53": 1.814, "Al56": 1.821}, "bond_angles_degrees": [113.8, 115.3, 116.7], "iao_charge": -1.11, "iao_charge_in_the_clean_stack": -1.07}, {"atom": "N11", "bonds_angstrom": {"Si206": 1.7, "Ga27": 1.867, "Ga24": 1.87}, "bond_angles_degrees": [110.0, 115.1, 118.6], "iao_charge": -1.01, "iao_charge_in_the_clean_stack": -0.97}], "distances_across_the_defect_angstrom": {"N38–N11": 3.51, "N5–N11": 3.51, "N5–N38": 3.53, "N8–N5": 3.56, "N8–N38": 3.61, "N8–N11": 3.65}, "largest_move_of_a_host_atom_angstrom": {"within 5 Å": 0.37, "beyond": 0.09}, "hirshfeld_spins": {"N8": 0.77, "N5": 0.71}, "hyperfine_couplings_MHz": [{"atom": "N8", "isotope": "N-14", "isotropic": 18.3, "principal_values": [-1.6, -1.5, 58.2]}, {"atom": "N5", "isotope": "N-14", "isotropic": 16.6, "principal_values": [-2.9, -2.4, 54.9]}, {"atom": "O162", "isotope": "O-17", "isotropic": -4.1, "principal_values": [-25.8, 6.7, 6.8]}, {"atom": "Si209", "isotope": "Si-29", "isotropic": 15.9, "principal_values": [15.5, 15.9, 16.5]}], "localised_orbitals": [{"eV": 0.58, "spin": "down", "filling": 1.0, "share_on_the_near_atoms": 0.68, "largest_shares": {"N11": 0.34, "N38": 0.2, "O160": 0.08, "N12": 0.05}}, {"eV": 0.59, "spin": "up", "filling": 1.0, "share_on_the_near_atoms": 0.69, "largest_shares": {"N11": 0.32, "N38": 0.25, "O160": 0.07}}, {"eV": 0.98, "spin": "up", "filling": 1.0, "share_on_the_near_atoms": 0.75, "largest_shares": {"N38": 0.4, "N11": 0.26}}, {"eV": 1.11, "spin": "down", "filling": 1.0, "share_on_the_near_atoms": 0.77, "largest_shares": {"N38": 0.43, "N11": 0.24}}, {"eV": 2.63, "spin": "down", "filling": 0.0, "share_on_the_near_atoms": 0.79, "largest_shares": {"N5": 0.55, "N8": 0.1, "O162": 0.1}}, {"eV": 3.11, "spin": "down", "filling": 0.0, "share_on_the_near_atoms": 0.81, "largest_shares": {"N8": 0.61, "N5": 0.12}}], "included_correction_for_periodic_images_eV": 0.11, "near_atoms_angstrom": {"N38": [-0.02, 0.04, 2.11], "N11": [0.46, 2.0, -0.76], "N5": [-1.98, -0.53, -0.77], "N8": [1.45, -1.51, -0.79], "Si206": [0.31, 1.74, -2.43], "Si209": [-1.64, -0.43, -2.52], "Al56": [0.39, 1.78, 2.46], "Al53": [1.27, -1.16, 2.55], "Al50": [-1.73, -0.41, 2.54], "Ga26": [3.03, -0.71, -0.1], "Ga18": [-2.23, -2.22, 0.09], "O246": [-1.18, 1.1, -2.72], "Ga20": [0.88, -3.04, 0.15], "Ga27": [2.16, 2.36, -0.06], "Ga21": [-3.11, 0.91, -0.08], "Ga24": [-0.89, 3.13, -0.15], "O170": [-0.5, -1.32, -3.12], "Ga169": [1.17, -1.86, -2.72], "O162": [-3.1, -0.79, -3.01]}}, "change of HSE06's formation energy in a cell of twice the area, eV": 0.03, "higher_forms_without_the_electronic_search": {"r²SCAN": [{"eV_higher": 0.87, "net_spin_moment_mu_B": 0}, {"eV_higher": 1.49, "net_spin_moment_mu_B": 0, "new_bonds_angstrom": {"N5–N8": 1.5, "Ga18–O162": 2.09, "Ga21–O162": 1.91, "Ga161–O253": 2.15}, "broken_bonds_angstrom": {"N5–Ga21": 3.48, "Ga137–O151": 2.6, "Ga142–O154": 2.69, "Ga161–O162": 3.05}}]}}, {"charge": "−2", "formation_energy_eV": {"HSE06": 12.89, "HISS": 13.91, "r²SCAN": 11.65}, "in_HSE06": {"net_spin_moment_mu_B": 1, "atoms": [{"atom": "N8", "bonds_angstrom": {"Ga20": 1.876, "Ga26": 1.904, "Ga169": 1.968}, "bond_angles_degrees": [107.5, 115.0, 123.0], "iao_charge": -0.6, "iao_charge_in_the_clean_stack": -0.94}, {"atom": "N5", "bonds_angstrom": {"Si209": 1.72, "Ga18": 1.842, "Ga21": 1.871}, "bond_angles_degrees": [111.6, 112.6, 117.9], "iao_charge": -1.0, "iao_charge_in_the_clean_stack": -0.97}, {"atom": "N38", "bonds_angstrom": {"Al53": 1.799, "Al56": 1.805, "Al50": 1.805}, "bond_angles_degrees": [115.2, 117.4, 118.0], "iao_charge": -1.13, "iao_charge_in_the_clean_stack": -1.07}, {"atom": "N11", "bonds_angstrom": {"Si206": 1.702, "Ga27": 1.855, "Ga24": 1.863}, "bond_angles_degrees": [109.3, 116.3, 120.0], "iao_charge": -1.01, "iao_charge_in_the_clean_stack": -0.97}, {"atom": "Ga142", "bonds_angstrom": {"N135": 1.906, "N126": 1.907, "N121": 1.908}, "bond_angles_degrees": [112.7, 112.9, 117.3], "iao_charge": 0.99, "iao_charge_in_the_clean_stack": 0.99}, {"atom": "O154", "bonds_angstrom": {"Si178": 1.649, "Al144": 1.856}, "bond_angles_degrees": [130.7], "iao_charge": -0.9, "iao_charge_in_the_clean_stack": -0.86}], "distances_across_the_defect_angstrom": {"N5–N11": 3.45, "N8–N5": 3.47, "N5–N38": 3.5, "N38–N11": 3.57, "N8–N38": 3.64, "N8–N11": 3.65}, "broken_bonds_angstrom": {"Ga142–O154": 2.52}, "largest_move_of_a_host_atom_angstrom": {"within 5 Å": 0.35, "beyond": 0.21}, "hirshfeld_spins": {"N8": 0.77}, "hyperfine_couplings_MHz": [{"atom": "Ga20", "isotope": "Ga-69", "isotropic": -117.3, "principal_values": [-119.6, -118.3, -113.8]}, {"atom": "N8", "isotope": "N-14", "isotropic": 38.5, "principal_values": [-1.6, -1.5, 118.5]}, {"atom": "Ga26", "isotope": "Ga-69", "isotropic": -108.7, "principal_values": [-113.3, -111.2, -101.7]}, {"atom": "O172", "isotope": "O-17", "isotropic": -1.9, "principal_values": [-11.6, 2.8, 3.0]}], "localised_orbitals": [{"eV": 1.51, "spin": "up", "filling": 1.0, "share_on_the_near_atoms": 0.76, "largest_shares": {"N11": 0.38, "N38": 0.21, "N5": 0.07, "O160": 0.07}}, {"eV": 1.54, "spin": "down", "filling": 1.0, "share_on_the_near_atoms": 0.75, "largest_shares": {"N11": 0.39, "N38": 0.21, "O160": 0.07, "N5": 0.07}}, {"eV": 1.67, "spin": "up", "filling": 1.0, "share_on_the_near_atoms": 0.75, "largest_shares": {"N5": 0.45, "N38": 0.21, "O162": 0.1}}, {"eV": 1.72, "spin": "down", "filling": 1.0, "share_on_the_near_atoms": 0.75, "largest_shares": {"N5": 0.44, "N38": 0.22, "O162": 0.09}}, {"eV": 3.6, "spin": "down", "filling": 0.0, "share_on_the_near_atoms": 0.82, "largest_shares": {"N8": 0.71}}], "included_correction_for_periodic_images_eV": 0.49, "near_atoms_angstrom": {"N5": [-1.89, -0.5, -0.72], "N38": [-0.02, 0.04, 2.19], "N11": [0.46, 2.01, -0.76], "N8": [1.43, -1.5, -0.78], "Si206": [0.27, 1.73, -2.42], "Si209": [-1.69, -0.44, -2.43], "Al56": [0.38, 1.78, 2.46], "Al53": [1.26, -1.17, 2.55], "Al50": [-1.73, -0.41, 2.52], "Ga18": [-2.23, -2.14, 0.05], "Ga26": [3.02, -0.71, -0.1], "Ga20": [0.85, -3.03, 0.14], "Ga21": [-3.05, 0.83, -0.11], "O246": [-1.21, 1.11, -2.71], "Ga27": [2.15, 2.36, -0.06], "Ga24": [-0.91, 3.12, -0.16], "O170": [-0.54, -1.32, -3.09], "Ga169": [1.13, -1.82, -2.7], "O162": [-3.09, -0.76, -3.15], "N126": [-2.69, 2.53, 9.46], "Al144": [-1.09, 3.15, 10.29], "Ga142": [-3.93, 3.87, 10.01], "N121": [-3.08, -5.79, 9.56], "N135": [5.74, 3.4, 9.64], "O154": [-2.17, 3.45, 11.77], "Si178": [-2.81, 3.7, -11.56]}}, "change of HSE06's formation energy in a cell of twice the area, eV": 0.06, "higher_forms_without_the_electronic_search": {"r²SCAN": [{"eV_higher": 1.0, "net_spin_moment_mu_B": 1, "new_bonds_angstrom": {"N8–Al53": 2.06}, "broken_bonds_angstrom": {"Al53–N68": 2.84}}]}}, {"charge": "−3", "formation_energy_eV": {"HSE06": 15.88, "HISS": 17.38, "r²SCAN": 14.11}, "in_HSE06": {"net_spin_moment_mu_B": 0, "atoms": [{"atom": "N8", "bonds_angstrom": {"Ga20": 1.814, "Ga26": 1.826, "Ga169": 1.88}, "bond_angles_degrees": [104.3, 112.5, 116.3], "iao_charge": -0.95, "iao_charge_in_the_clean_stack": -0.94}, {"atom": "N5", "bonds_angstrom": {"Si209": 1.721, "Ga18": 1.838, "Ga21": 1.857}, "bond_angles_degrees": [112.9, 113.9, 117.8], "iao_charge": -1.0, "iao_charge_in_the_clean_stack": -0.97}, {"atom": "N38", "bonds_angstrom": {"Al56": 1.797, "Al50": 1.797, "Al53": 1.802}, "bond_angles_degrees": [117.1, 118.7, 119.5], "iao_charge": -1.13, "iao_charge_in_the_clean_stack": -1.07}, {"atom": "N11", "bonds_angstrom": {"Si206": 1.701, "Ga27": 1.85, "Ga24": 1.854}, "bond_angles_degrees": [109.8, 117.6, 119.6], "iao_charge": -1.01, "iao_charge_in_the_clean_stack": -0.97}, {"atom": "Ga137", "bonds_angstrom": {"N124": 1.867, "N132": 1.889, "N121": 1.926}, "bond_angles_degrees": [111.3, 113.7, 122.5], "iao_charge": 0.97, "iao_charge_in_the_clean_stack": 0.98}, {"atom": "O151", "bonds_angstrom": {"Si191": 1.609, "Ga140": 1.88}, "bond_angles_degrees": [136.1], "iao_charge": -0.86, "iao_charge_in_the_clean_stack": -0.82}, {"atom": "Ga142", "bonds_angstrom": {"N135": 1.888, "N126": 1.896, "N121": 1.898}, "bond_angles_degrees": [114.5, 115.1, 118.0], "iao_charge": 0.99, "iao_charge_in_the_clean_stack": 0.99}, {"atom": "O154", "bonds_angstrom": {"Si178": 1.636, "Al144": 1.815}, "bond_angles_degrees": [137.2], "iao_charge": -0.92, "iao_charge_in_the_clean_stack": -0.86}], "distances_across_the_defect_angstrom": {"N8–N5": 3.37, "N5–N11": 3.47, "N8–N11": 3.54, "N8–N38": 3.56, "N5–N38": 3.59, "N38–N11": 3.66}, "broken_bonds_angstrom": {"Ga137–O151": 2.67, "Ga142–O154": 2.73}, "largest_move_of_a_host_atom_angstrom": {"within 5 Å": 0.37, "beyond": 0.41}, "localised_orbitals": [{"eV": 1.47, "spin": "both", "filling": 1.0, "share_on_the_near_atoms": 0.64, "largest_shares": {"N38": 0.21, "N11": 0.15, "N8": 0.12, "N5": 0.06}}, {"eV": 1.97, "spin": "both", "filling": 1.0, "share_on_the_near_atoms": 0.74, "largest_shares": {"N11": 0.39, "N38": 0.25, "O160": 0.07}}, {"eV": 2.18, "spin": "both", "filling": 1.0, "share_on_the_near_atoms": 0.75, "largest_shares": {"N5": 0.44, "N38": 0.12, "O162": 0.09}}, {"eV": 2.53, "spin": "both", "filling": 1.0, "share_on_the_near_atoms": 0.8, "largest_shares": {"N8": 0.57, "N5": 0.11}}], "included_correction_for_periodic_images_eV": 1.11, "near_atoms_angstrom": {"N8": [1.31, -1.4, -0.69], "N5": [-1.93, -0.5, -0.73], "N11": [0.45, 2.03, -0.77], "N38": [-0.04, 0.05, 2.27], "Si209": [-1.69, -0.44, -2.44], "Si206": [0.26, 1.73, -2.43], "Ga26": [2.94, -0.77, -0.14], "Al53": [1.25, -1.18, 2.51], "Al56": [0.37, 1.79, 2.46], "Ga18": [-2.22, -2.14, 0.03], "Ga20": [0.88, -2.97, 0.12], "Al50": [-1.76, -0.42, 2.51], "Ga27": [2.14, 2.33, -0.08], "O246": [-1.23, 1.12, -2.71], "Ga21": [-3.07, 0.83, -0.12], "Ga24": [-0.93, 3.12, -0.16], "Ga169": [1.13, -1.76, -2.52], "O170": [-0.52, -1.29, -3.11], "O162": [-3.09, -0.75, -3.17], "N124": [-0.96, -3.48, 9.41], "N126": [-2.71, 2.53, 9.46], "Ga140": [0.79, -3.09, 10.2], "N132": [-0.53, 4.83, 9.61], "Al144": [-1.1, 3.13, 10.29], "Ga137": [-1.32, -5.24, 9.9], "Ga142": [-3.98, 3.86, 9.92], "N121": [-3.12, -5.8, 9.52], "N135": [5.7, 3.39, 9.61], "Si191": [-0.57, -3.21, -11.62], "O151": [0.22, -4.04, 11.72], "Si178": [-2.76, 3.7, -11.52], "O154": [-2.08, 3.34, 11.81]}}, "change of HSE06's formation energy in a cell of twice the area, eV": 0.09, "higher_forms_without_the_electronic_search": {"r²SCAN": [{"eV_higher": 0.41, "net_spin_moment_mu_B": 0, "new_bonds_angstrom": {"N11–Al56": 2.11}, "broken_bonds_angstrom": {"Al56–N71": 2.98}}]}}], "charges_tried_and_not_held": {"r²SCAN": {"+4": "the charge or a change of bonds went elsewhere in the stack"}}, "agreement_of_the_functionals": {"formation_energies_of_one_sign": "8 of 8"}, "run_times": ["r²SCAN relaxation in our DFT code, 25 runs (265 to 266 atoms): 43 to 1,290 s each on 16 vCPUs (AMD EPYC, AMD EPYC 9755, Intel Xeon).", "search of the defect's forms with the learned potential PET-MAD, 2 runs (265 atoms): 349 to 408 s each on 16 vCPUs (AMD EPYC).", "r²SCAN single point with a search for lower states in our DFT code (266 atoms): 146 s on 16 vCPUs (AMD EPYC).", "r²SCAN rough single points on the proposed forms in our DFT code, 6 runs (265 atoms): 144 to 431 s each on 16 vCPUs (AMD EPYC, AMD EPYC 9755, Intel Xeon, Intel Xeon Platinum 8124M).", "relaxations with a learned potential, and not DFT, 14 runs (265 atoms): 6 to 18 s each on one shared H100.", "r²SCAN single point with a search for lower states in our DFT code, 11 runs (265 atoms): 12 to 43 s each on one H100.", "r²SCAN relaxation in our DFT code, 31 runs (265 to 266 atoms): 12 to 29 s each on one H100.", "HSE06 relaxation in our DFT code, 19 runs (265 to 531 atoms): 21 to 124 s each on one H100.", "HSE06 single point with a search for lower states in our DFT code (266 atoms): 35 s on one H200.", "HSE06 single point with a search for lower states in our DFT code, 20 runs (265 atoms): 39 to 139 s each on one H100.", "HISS single point with a search for lower states in our DFT code, 9 runs (265 to 266 atoms): 53 to 154 s each on one H100.", "TASK single point with a search for lower states in our DFT code, 8 runs (265 atoms): 15 to 38 s each on one H100.", "TASK single point with a search for lower states in our DFT code (266 atoms): 122 s on 16 vCPUs (AMD EPYC).", "HSE06 relaxation in our DFT code (532 atoms): 41 s on one H200."]}